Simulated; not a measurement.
{"formula": "Ca2Cu2Sn", "space_group": "C2/c", "property": "optical response and colour of a metal", "method": {"name": "r²SCAN", "program": "dft", "known_error": "In our tests on 21 metals, its reflectance near 633 nm missed the measured one by 4 percentage points in the median, but by 19 to 28 in copper, TiN and AuAl₂, and in an earlier test by 38 in VN."}, "notes": ["The spectrum is that of independent particles, without local fields or spin–orbit coupling. The free electrons' damping isn't calculated, but taken as 0.1 eV. The transitions between bands are smeared by 0.1 eV, and their lifetimes, which would smooth peaks and dips, are left out.", "A reflectance is a flat surface's at normal incidence, and the colour is that of its mirror reflection in daylight. They and ε are means over polarisations. The film is free-standing and has that mean ε, and the sunlight is AM1.5G. The sphere is far smaller than the wavelength, and a value for a range is a mean over photon energy.", "r²SCAN puts the filled d bands of Cu too high, so any transitions from them begin too low, in a true metal by some tenths of an eV.", "The lowest plasmon is taken as the first energy at which ε₁ rises through zero with an ε₂ under 2, or under 5 if that zero is sharp. The strongest peak of energy loss can lie far higher. Over 8 eV ε₁ often grazes zero, so the plasmon can be many eV wide, and another zero could have counted. Its energy hasn't been tested against measurement."], "structure": {"cell": {"a": 9.815, "b": 5.626, "c": 8.166, "beta": 104.07}, "sites": [["Ca", "8f", 0.1502, 0.1439, 0.1501], ["Cu", "8f", 0.1412, 0.3576, 0.4982], ["Sn", "4e", 0, 0.6527, 0.25]], "relaxed_in": "r²SCAN", "starting_structure": "a calculated one from the Alexandria database"}, "values": {"unscreened_plasma_energy_of_free_electrons_eV": 2.37, "least_unscreened_plasma_energy_over_polarisations_eV": 1.78, "polarisation_of_plasmon_and_onset": "in the direction in which the crystal conducts best", "lowest_plasmon_eV": 11.77, "interband_onset_eV": null, "reflectance_percent": {"450 nm": 53, "550 nm": 60, "633 nm": 60, "650 nm": 60}, "permittivity_at_633_nm": {"ε1": -7.0, "ε2": 19}, "interband_ε2": {"0.5 eV": 48, "0.75 eV": 54, "1 eV": 47, "1.25 eV": 32, "1.5 eV": 25, "2 eV": 18, "3 eV": 7.1, "5 eV": 6.0}, "plasmonic_quality_−ε1/ε2_at_633_nm": 0.37, "colour_CIELAB": {"L*": 81, "a*": 0, "b*": 6, "C*": 6}, "sunlight_absorbed_by_an_opaque_piece_percent": 40, "daylight_through_a_10_nm_film_percent": 30, "width_of_hyperbolic_range_eV": 0.0, "absorption_of_a_small_sphere_in_water_um2_per_um3": {"400 to 700 nm": 25, "700 to 1350 nm": 5.2}, "mean_interband_ε2_from_800_to_2500_nm": 42}, "ground_state": {"method": "r²SCAN", "program": "dft", "energy_above_hull_meV_per_atom": 69, "magnetic_order": "none"}, "notes_on_the_results": {"notes": ["The free electrons' plasma energy is 2.37 eV (2.8 at 27° from a, 2.4 at 41° from c and 1.8 along b). The plasmon is given for light polarised in the direction in which the crystal conducts best. That polarisation's ε₁ first rises through zero at 0.46 eV, but with an ε₂ of 38 that is too damped to count as a plasmon. The lowest zero that is sharp, or has little loss, is the plasmon at 11.77 eV.", "Up to 8 eV, the mean ε₂ of the transitions between bands has local peaks of 54 at 0.8 eV and 7.3 at 4.3 eV. For light polarised in the direction in which the crystal conducts best, the ε₂ of the transitions between bands is already over 1 at 0.3 eV, the lowest energy that is looked at, so no onset is given. A clear window, in which it stays under 1 just above the plasmon, is looked for only where the plasmon lies under 5 eV.", "At 633 nm, by axis, ε is −12 + 22i at 23° from c, −6.1 + 15i at 37° from a and −2.6 + 19i along b. Depending on the polarisation, the reflectance runs from 55 to 68%, a contrast of 12 points by the unrounded values.", "The absorption of a small sphere of it in water has no strong, clear peak between 0.5 and 5 eV, but rises to 83 μm² per μm³ by 5 eV. The sphere's plasmon needs ε₁ near −3.5 and a small ε₂.", "From 3.21 eV to 4.38 eV, ε₁ is negative for one polarisation and positive for another, and that is the widest of several such stretches. But to count as hyperbolic it has to be larger in size than ε₂ in both, and no such range is 0.05 eV wide. Within that stretch it comes nearest at 3.72 eV, where ε is −1.6 + 5.2i along a and 1.8 + 7.6i perpendicular to the ab plane."]}, "run_times": {"this_property": ["r²SCAN single point with independent-particle optics (10 atoms, 300 k-points, 155 bands, k·p interpolation between the k-points): 67 s on 16 vCPUs (AMD EPYC)."]}}